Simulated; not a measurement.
{"formula": "TiNiIrPt", "space_group": "Pmmm", "property": "orbital make-up of the electronic states", "method": {"name": "r²SCAN, with Löwdin's projections of the states", "program": "our DFT code", "known_error": "In our tests on 61 crystals, our DFT code and VASP agreed within 0.05 eV on a centre and 1 point on a share nine times in ten, but another choice of orbitals often changes a share by 10 to 60% of itself, and typically moves a centre by 0.1 eV, or by 0.3 for an early metal's d and 0.7 for a metal's p."}, "notes": ["Our DFT code projects the states on free atoms' orbitals, made orthogonal by Löwdin's method, and our own script averages over energy, so counts and shares are approximate.", "A shell's centre is the mean energy of the middle 80% of its filled states, over all its element's atoms, and its marks are the means around their 10% and 90% points. Its count includes its share of the bonds, so a formally empty shell has one too.", "Energies are from the Fermi level, and states are counted down to −12 eV, or −17 for Ti 3d. A shell may have gaps between its marks, so its centre is a mean and needn't be a level. Weight in a distant band can pull a mark far out, and the centre too.", "Densities of states are of both spins, and are converged to about 5%, except beside narrow peaks and in dips. Those at the Fermi level are averaged over about 0.1 eV, so beside a steep edge they take in its tail.", "The rest of the states lies in shells that aren't named, such as most elements' outer s, or in no orbital, as between the atoms. Most metals' empty p shells aren't projected on, so their neighbours' counts and shares take in part of that weight.", "These states are calculated without spin–orbit coupling, which would split Ir 5d and Pt 5d.", "The remaining notes are on the crystal's structure and ground state.", "r²SCAN can give a metal moments that are too large, or that the real one lacks, and can choose the wrong order."], "structure": {"cell": {"a": 3.657, "b": 3.805, "c": 3.929}, "sites": [["Ti", "1a", 0, 0, 0], ["Ni", "1g", 0, 0.5, 0.5], ["Ir", "1f", 0.5, 0.5, 0], ["Pt", "1d", 0.5, 0, 0.5]], "relaxed_in": "r²SCAN", "starting_structure": "a calculated one from the Alexandria database"}, "values": {"filled_shells": {"Ti 3d": {"electrons_per_atom": 2.8, "centre_eV": -3.02, "lower_mark_eV": -5.8, "upper_mark_eV": -0.8}, "Ni 3d": {"electrons_per_atom": 8.8, "centre_eV": -2.1, "lower_mark_eV": -4.3, "upper_mark_eV": -0.9}, "Ir 5d": {"electrons_per_atom": 8.0, "centre_eV": -3.25, "lower_mark_eV": -5.7, "upper_mark_eV": -0.9}, "Pt 5d": {"electrons_per_atom": 8.9, "centre_eV": -4.25, "lower_mark_eV": -6.0, "upper_mark_eV": -1.6}}, "states_at_the_fermi_level_per_eV_per_atom": 0.34, "mean_states_per_eV_per_atom_in_ranges_from_the_fermi_level": {"−1.5 to 0 eV": 1.04, "−0.3 to 0 eV": 0.41, "0 to 0.3 eV": 0.4, "0 to 1.5 eV": 0.77}, "shares_at_the_fermi_level_percent": {"Ni 3d": 37, "Ir 5d": 26, "Pt 5d": 16, "Ti 3d": 12, "the rest": 9}, "states_at_the_fermi_level_per_eV_per_atom_of_its_element": {"Ti 3d": 0.17, "Ni 3d": 0.51, "Ir 5d": 0.36, "Pt 5d": 0.21}}, "ground_state": {"method": "r²SCAN", "program": "our DFT code", "energy_above_hull_meV_per_atom": 2, "magnetic_order": "ferromagnetic"}, "notes_on_the_results": {"notes": ["Within 1.5 eV of the Fermi level the density of states, per eV and atom and averaged over about 0.1 eV, is highest (1.70) at −1.40 eV. Within 1.5 eV of the Fermi level it is lowest (0.27) at +0.55 eV."]}, "run_times": {"this_property": ["Our DFT code, r²SCAN single point with density of states (4 atoms, 810 k-points, 5,202-point k-mesh for the density of states, spin-polarised): 27 s on 16 vCPUs (AMD EPYC)."]}}